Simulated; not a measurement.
{"fragment": "C2H2", "formula": "C2H2", "face": "TaSi₂(10-12)", "about": "Part of a network of reactions for the thermal atomic layer deposition of TaSi2 on itself. The slab was cut from the crystal at rev-vdW-DF2's lattice (a = 4.800, c = 6.586 Å), and is 7.6 Å thick, with its lowest 52% of atoms held and Si outermost. In rev-vdW-DF2 it had the lowest surface energy of 24 endings of 6 low-index faces that aren't polar, each in its smallest cell, at chemical potentials midway between those of the film's equilibria with its two neighbouring solids. In rev-vdW-DF2's tests of this slab with Cl, CO and an adatom, a finer k-mesh than the energies' moved an energy of adsorption by up to 0.009 eV (0.6%), a wider cell (where the site was the same) by 0.01 eV (0.7%), and more held layers by 0.06 eV (3.8%), where the percentages are of those energies' mean size.", "method": "Plane-wave PAW DFT. rev-vdW-DF2 made the structures and vibrations, from starts that learned potentials proposed, and r²SCAN+rVV10, optB88-vdW and RPBE are single points on those structures. optB88-vdW is close kin to rev-vdW-DF2, so their agreement shows little, and RPBE has no dispersion, so it binds large fragments too weakly. A star marks what is adsorbed. Each fragment is alone in its cell on a clean face, where a film that grows is crowded and rough. Energies are electronic, with no zero-point energy unless they say so. The slab is Ta27Si60, with its lowest 45 atoms held, in a cell of 1.53 nm² by 22.5 Å, with a dipole correction. Its k-mesh is 2×2 shifted for structures and 3×3 shifted for energies, which are extrapolated from a Gaussian smearing of 0.2 eV. Each energy had a search for lower electronic states. rev-vdW-DF2's also tested for a magnet, and the other methods have spin only where it found one. Free molecules and solids were relaxed in rev-vdW-DF2 too, in cells and meshes of their own, and each method has one cutoff for them and the slab. Atoms count as bonded within 1.22 times the sum of their covalent radii plus 0.1 Å, and hollows of different stacking aren't told apart. Wavenumbers are with the slab held still, so by the reduced mass the stretch of a bond to one of its atoms is too low, by up to about half where that atom is much the lighter.", "search": "The learned potential PET-MAD relaxed 40 starts, which were made by docking it at random sites. It then tried 16 changes to the lowest. Another learned potential relaxed 96 more starts. DFT relaxed 5 of the proposed structures.", "known_errors": ["Against 9 binding energies of H, O and small molecules on Ru, Rh and Ir, derived from measurements, the mean absolute error was 0.33 eV (29% of the mean size) in rev-vdW-DF2, 0.49 (43%) in r²SCAN+rVV10, 0.33 (29%) in optB88-vdW and 0.29 (25%) in RPBE. In rev-vdW-DF2, all of them were too strong. RPBE's error is mostly that of NH₃ and two alkanes, which it binds too weakly or not at all. In rev-vdW-DF2, 7 differences between them of over 0.2 eV (0.61 on average) were 25% off, and 100% had the right sign. So rev-vdW-DF2 missed our pass mark (0.2 eV and 25%, with differences under 50% off and 85% right in sign). Trends between faces are barely tested. No measured case had a halogen, a precursor or a large ligand, or was on Mo or a compound.", "A random 75 early fragments were searched again, about three times as hard and from another seed. In rev-vdW-DF2 that found a state over 0.1 eV lower (3% of a mean formation energy) in 6 of them, by at most 0.8 eV. The larger ones among them had had about 50 to 65 starts on PET-MAD, where later ones have 112."], "adsorption_energy_eV": {"reaction": "C2H2(g) → C2H2*", "rev-vdW-DF2": -2.63, "r²SCAN+rVV10": -2.85, "optB88-vdW": -2.57, "RPBE": -1.98, "range": "0.87 eV, 35% of their mean size (0.28 eV without RPBE)", "signs": "agree"}, "formation_energy_eV": {"reaction": "2 CH4(g) → C2H2* + 3 H2(g)", "rev-vdW-DF2": 1.87, "r²SCAN+rVV10": 2.06, "optB88-vdW": 1.86, "RPBE": 2.56, "range": "0.70 eV, 34% of their mean size (0.20 eV without RPBE)", "signs": "agree"}, "desorption": {"about": "Whole, by detailed balance with an ideal gas, assuming that every collision sticks with no barrier, on 15 sites a nm². It may react sooner. The adsorbate's atoms vibrate harmonically on a rigid slab, with imaginary modes and those under 50 cm⁻¹ raised to that, which understates the entropy of what is loosely bound.", "°C": [200, 300, 400], "rev-vdW-DF2_zero_point_change_on_adsorbing_eV": 0.11, "free_energy_of_adsorption_at_10_Pa_eV": {"rev-vdW-DF2": [-1.34, -1.08, -0.82], "r²SCAN+rVV10": [-1.55, -1.29, -1.03], "optB88-vdW": [-1.28, -1.01, -0.75], "RPBE": [-0.68, -0.42, -0.16]}, "log10_rate_constant_per_s": {"rev-vdW-DF2": [-10.1, -5.3, -2.0], "r²SCAN+rVV10": [-12.3, -7.2, -3.6], "optB88-vdW": [-9.4, -4.8, -1.5], "RPBE": [-3.1, 0.4, 2.9], "range": [9.2, 7.6, 6.5], "range_without_RPBE": [2.9, 2.4, 2.1]}}, "in_rev-vdW-DF2": {"bonded": "C to 1 Si and 1 Ta (×2)", "bonds_to_the_slab_Å": {"C1–Si(s)": [1.88], "C1–Ta(s)": [2.46], "C3–Si(s)": [1.86], "C3–Ta(s)": [2.45]}, "own_bonds_Å": {"C1–H2": 1.1, "C1–C3": 1.4, "C3–H4": 1.1}, "bader_charge_e": -1.62, "bader_charges_e": {"C1": -0.84, "H2": 0.05, "C3": -0.88, "H4": 0.05}, "work_function_eV": {"clean": 4.94, "with_it": 4.76}, "d_band_centre_of_the_bonded_atoms_when_clean_eV": 0.61, "largest_move_of_a_slab_atom_Å": 0.14, "wavenumbers_cm-1": "232 335 348 500 611 696 866 1053 1224 1280 3001 3018", "poses_and_their_eV_above_it_on_the_structures_mesh": [["C to 1 Si and 1 Ta (×2)", 0.0], ["C to 1 Si and 1 Ta (×2)", 0.06], ["C to 2 Ta; C to 1 Si and 1 Ta", 0.11], ["C to 1 Si and 1 Ta; C to 2 Ta", 0.13], ["C to 1 Si and 2 Ta; C to 1 Si and 1 Ta", 0.14]], "structure_Å": "C1 0.00 0.00 1.09; H2 -0.36 -0.67 1.89; C3 -0.69 1.19 0.85; H4 -1.58 1.43 1.44; Ta(s) -0.92 -0.15 -1.19; Si(s) 1.44 -0.65 0.07; Si(s) -0.02 2.43 -0.38"}, "run_times": ["a search for a fragment's poses with the learned potential PET-MAD (91 atoms): 197 s on 16 vCPUs (AMD EPYC).", "relaxations with a learned potential, and not DFT (91 atoms): 9 s on one shared H100.", "rev-vdW-DF2 relaxation of a slab, 6 runs (87 to 91 atoms): 36 to 355 s each on 16 vCPUs (AMD EPYC, Intel Xeon).", "rev-vdW-DF2 single point on a slab, with a search for lower electronic states, 3 runs (87 to 91 atoms): 24 to 380 s each on 16 vCPUs (AMD EPYC).", "r²SCAN+rVV10 single point on a slab, with a search for lower electronic states, 2 runs (87 to 91 atoms): 109 to 655 s each on 16 vCPUs (AMD EPYC, Intel Xeon).", "optB88-vdW single point on a slab, with a search for lower electronic states, 2 runs (87 to 91 atoms): 45 to 94 s each on 16 vCPUs (AMD EPYC, Intel Xeon).", "RPBE single point on a slab, with a search for lower electronic states, 2 runs (87 to 91 atoms): 39 to 121 s each on 16 vCPUs (AMD EPYC, Intel Xeon).", "rev-vdW-DF2 force constants of an adsorbate by finite differences in the DFT code (91 atoms): 830 s on 16 vCPUs (Intel Xeon)."]}